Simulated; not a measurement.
{"formula": "HfSe3", "space_group": "Cmcm", "property": "surface energy and band edges", "of": {"face": "(0 1 0)", "termination": "2 Se, with Hf at 1.61 Å beneath it as cut"}, "method": {"name": "r²SCAN+rVV10 on a slab, with HSE06 for the band edges that are marked so", "program": "dft", "known_error": "In our tests on ten faces, ionisation energies were on average 0.4 eV off in HSE06 and 0.8 in r²SCAN, and up to 1.1 and 1.7 too low (MgO), and seven faces' affinities 0.3 and 0.4 eV off on average, and up to 0.9 and 1.2; the surface energy is untested."}, "notes": ["Layers, chains or molecules can stay where the learned potential left them, with forces under the limit, so the outer atoms' moves are unsure.", "The cut breaks no bond between nearest neighbours.", "The slab is bare and stoichiometric. A learned potential (PET-OMat) chose its cut and starting positions, from which r²SCAN+rVV10 relaxed it, with its middle held. A reconstruction may have been missed.", "The values leave out spin–orbit coupling."], "caution": "The crystal's structure or ground state is in some doubt; see the notes after the results.", "structure": {"cell": {"a": 5.403, "b": 19.08, "c": 3.726}, "sites": [["Hf", "4c", 0, 0.1731, 0.25], ["Se", "4c", 0, 0.7239, 0.25], ["Se", "8g", 0.2185, 0.9113, 0.25]], "relaxed_in": "r²SCAN+rVV10", "starting_structure": "a calculated one from the Alexandria database", "slab": {"atoms": 24, "thickness_A": 28.6, "surface_cell": {"a": 3.73, "b": 5.4, "gamma": 90.0}}}, "values": {"surface_energy_J_per_m2": 0.15, "cleavage_energy_meV_per_A2": 19.0, "ionisation_energy_eV": 5.46, "electron_affinity_eV": 5.1, "ionisation_energy_hse06_eV": 5.67, "electron_affinity_hse06_eV": 4.86, "gap_at_face_eV": 0.36, "tensile_surface_stress_averaged_over_directions_N_per_m": 0.0, "outer_atoms_move_out_from_slab_middle_A": {"Se": 0.01}}, "ground_state": {"method": "r²SCAN+rVV10", "program": "dft", "energy_above_hull_meV_per_atom": 7, "magnetic_order": "none"}, "notes_on_the_results": {"notes": ["The remaining notes are on the crystal's structure and ground state.", "The crystal lies 7 meV per atom above another structure of this formula, one from the Materials Project in space group P2_1/m.", "In r²SCAN+rVV10, a gap as narrow as this crystal's is often half the real one, or less."]}, "run_times": {"this_property": ["The learned potential PET-OMat, first guess at the structure, which DFT may not use (8 atoms): 10 s on 4 vCPUs (AMD EPYC).", "The learned potential PET-OMat, screening and relaxations of candidate slabs, 3 runs (at most 128 atoms): from 38 s (1 face) to 4.1 min (13 faces) on 16 vCPUs, summing to 5.6 min.", "r²SCAN+rVV10 relaxation in a fixed cell, 10 runs (cell with vacuum): from 12 s (24 atoms, 30 k-points, 2 steps) to 78 s (40 atoms, 12 k-points, 6 steps) on 16 vCPUs, summing to 5.8 min.", "r²SCAN+rVV10 single point, 8 runs: from 17 s (16 atoms, 15 k-points, cell with vacuum) to 57 s (24 atoms, 10 k-points, cell with vacuum) on 4 vCPUs (Intel Xeon), summing to 4.8 min.", "r²SCAN+rVV10 single point, 10 runs (cell with vacuum): from 10 s (24 atoms, 10 k-points) to 81 s (40 atoms, 24 k-points) on 16 vCPUs, summing to 5.0 min.", "r²SCAN+rVV10 single point with band energies, 5 runs (cell with vacuum): from 32 s (32 atoms, 24 k-points, bands at 21 k-points) to 2.1 min (40 atoms, 24 k-points, bands at 21 k-points) on 16 vCPUs, summing to 6.7 min.", "r²SCAN+rVV10 single point with band energies, 2 runs (8 atoms, bands at 1 k-point): 8 s (105 k-points) and 9 s (96 k-points) on 4 vCPUs (AMD EPYC).", "HSE06 single point with band energies (8 atoms, 105 k-points, bands at 3 k-points): 52 s on 16 vCPUs (AMD EPYC).", "HSE06 single point, 5 runs (cell with vacuum): from 20 s (16 atoms, 15 k-points) to 3.3 min (24 atoms, 10 k-points) on 16 vCPUs, summing to 8.2 min.", "Together these used 8.9 vCPU-hours.", "These runs were for 5 cuts of its faces together."]}}